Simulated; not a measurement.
{"formula": "TiO2", "space_group": "P2_1/c", "property": "point defect", "of": {"defect": "C on O's site", "site": ["O", "4e", 0.0537, 0.742, 0.5366]}, "method": {"name": "HSE06 supercell at one k-point, with the atoms held where r²SCAN left them after a search in PBEsol, and corrected for its size", "program": "VASP 6.6.1, with our DFT code for the band gap and the permittivities, and pydefect 0.10.1 for the correction"}, "notes": ["In such a compound of Ti, HSE06's gap may be too wide as well as too narrow, and the levels' depths err with it.", "The remaining notes are on the crystal's structure and ground state.", "The gap in r²SCAN is typically 20 to 30% too narrow, by our tests."], "caution": "Some of these results are doubtful; see the notes after them.", "structure": {"cell": {"a": 4.804, "b": 4.866, "c": 5.04, "beta": 99.87}, "sites": [["Ti", "4e", 0.223, 0.0545, 0.2855], ["O", "4e", 0.0537, 0.742, 0.5366], ["O", "4e", 0.4365, 0.1777, 0.6477]], "relaxed_in": "r²SCAN", "starting_structure": "a calculated one from the Materials Project"}, "values": {"host_band_gap_eV": 3.84, "stable_charges": null, "transition_levels": [{"charges": "+4/+3", "above_valence_band_eV": 2.57, "below_conduction_band_eV": 1.27}, {"charges": "+3/0", "above_valence_band_eV": null, "below_conduction_band_eV": null}, {"charges": "0/-2", "above_valence_band_eV": 2.64, "below_conduction_band_eV": 1.2}]}, "ground_state": {"method": "r²SCAN", "program": "our DFT code", "energy_above_hull_meV_per_atom": 41, "magnetic_order": "none"}, "notes_on_the_results": {"notes": ["Charges from +4 to −2 were calculated, in a supercell of 96 atoms whose images lie 10.1 Å apart. There, at one mean-value k-point, away from Γ, VASP relaxed 23 defect structures with PBEsol, and then, with r²SCAN, the best at each charge that the defect held. A relaxation stops, often at its first step in the second functional, once it is predicted to gain under 4 meV more in the first or 8 meV in the second, and that gain is counted. One that runs out of steps may have up to 50 meV left. The size correction (after Kumagai and Oba) uses a static permittivity of 21 to 30 by axis. Of two sites it is on the one that is lowest at a charge of −2, by 0.72 eV in PBEsol. Its other charges were started only there, and on another site its levels may differ.", "VASP then ran HSE06 on seven of the defect's structures and on the perfect cell, with the atoms held. Those are the states that were stable in r²SCAN or might become so, and the hybrid hasn't tested any other charge. The valence-band top is the perfect cell's highest level, moved by r²SCAN's step from its k-point to the true top, and the gap of 3.8 eV is HSE06's by our DFT code.", "The study in r²SCAN has these doubts. The closed shell at a charge of +2 came out unstable beside a stable open one, from whose structure it wasn't started. So a lower form or spin of it may have been missed, and its energy and levels aren't settled. That charge may be the lowest in mid-gap, so the energy there isn't settled. The hybrid ran only on its structures, so a level beside a charge of +2 isn't settled here either.", "As the Fermi level rises through the gap, the defect's charge seems to go from +4 to +3, then 0, then −2. (+4/+3) lies 2.57 eV above the valence-band top and 1.27 eV below the conduction-band bottom. (+3/0) isn't settled, and came out 2.58 eV above the valence-band top and 1.26 eV below the conduction-band bottom. It takes more than one electron at once (negative U), and there the charge +2 lies 0.14 eV higher and +1 lies 0.11 eV higher. (0/−2) lies 2.64 eV above the valence-band top and 1.20 eV below the conduction-band bottom. It takes more than one electron at once (negative U), and there the charge −1 lies 0.43 eV higher.", "Counting from the valence-band top, the study from r²SCAN's energies, in the same gap, has (+4/+3) at 2.37 eV; (+3/−2) at 2.44 eV. Not all of that study's levels are settled.", "At a charge of −2, it has 4 Ti at 1.99 to 2.06 Å and 2 O at 2.51 Å, where O had 4 Ti at 1.99 to 2.22 Å and 2 O at 2.42 Å. At a charge of 0, it has 2 O at 1.45 to 2.54 Å and 4 Ti at 2.00 to 2.17 Å, where O had 4 Ti at 1.99 to 2.22 Å and 2 O at 2.42 Å, and lies 0.3 Å off the site. At a charge of +3, with one unpaired electron and 60% of the atoms' spin on one Ti and one C, it has 2 O at 1.35 Å and 1 Ti at 2.22 Å, where O had 4 Ti at 1.99 to 2.22 Å and 2 O at 2.42 Å (of which 3 Ti are now 2.38 to 3.72 Å away and 2 O are now 3.27 to 3.42 Å away), and lies 1.4 Å off the site. At a charge of +4, it has 2 O at 1.31 Å and 1 Ti at 2.39 Å, where O had 4 Ti at 1.99 to 2.22 Å and 2 O at 2.42 Å (of which 3 Ti are now 2.34 to 3.85 Å away and 2 O are now 3.30 to 3.56 Å away), and lies 1.6 Å off the site.", "No charge more positive than +4 was calculated, though it may reach one, so a level may be missing. Only the nearest neighbours are listed, so longer bonds may be left out.", "The remaining notes are on the crystal's structure and ground state.", "The crystal lies 41 meV per atom above another structure of this formula, a measured one (COD 7206075) in space group I4_1/amd.", "Another structure of this formula, a measured one (COD 9001681) in space group P4_2/mnm, lies 27 meV per atom below the crystal."], "on_the_method": {"known_error": "Only two deep acceptors' levels were checked, which were 0.06 and 0.13 eV deeper than measured."}}, "run_times": {"this_property": ["Our DFT code, r²SCAN single point (12 atoms, 90 k-points): 7 s on 4 vCPUs (AMD EPYC).", "Our DFT code, HSE06 single point with band energies (12 atoms, 90 k-points, bands at 5 k-points): 59 s on 16 vCPUs (AMD EPYC).", "Our DFT code, r²SCAN single point with band energies (12 atoms, 160 k-points, bands at 4 k-points): 10 s on 4 vCPUs (AMD EPYC).", "Our DFT code, r²SCAN DFPT Γ-point phonons, permittivity and Born charges with their ground state (12 atoms, 126 k-points, further k-points of its own for the field's response): 22 s on 16 vCPUs (AMD EPYC).", "pydefect, finite-size charge corrections, 31 runs: 2 to 4 s each on 4 vCPUs (AMD EPYC), summing to 82 s.", "Its runs, timed or not, include those on the perfect crystal, and the semilocal search for the defect's structures."]}}